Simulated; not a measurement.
{"step": "CF2O* → CFO* + F*", "face": "Co(0001)", "about": "Part of a network of reactions for the thermal atomic layer deposition of Co on itself. The slab was cut from the crystal at rev-vdW-DF2's lattice (a = 2.478, c = 4.003 Å), and is 6.0 Å thick, with its lowest 50% of atoms held. It's a magnet in rev-vdW-DF2, with up to 1.7 μB on an atom, and the learned potentials that proposed its structures take no spin. In rev-vdW-DF2's tests of this slab with Cl, CO and an adatom, a finer k-mesh than the energies' moved an energy of adsorption by up to 0.02 eV (1.2%), a wider cell (where the site was the same) by 0.01 eV (0.7%), and more held layers by 0.02 eV (0.9%), where the percentages are of those energies' mean size. r²SCAN+rVV10 makes the clean slab a stronger magnet than rev-vdW-DF2 does (1.80 μB an atom against 1.67), and can stand apart on it: counted from CH₄ and H₂, it puts a C atom 0.67 eV higher, against at most 0.13 on the pure metals without spin.", "method": "Plane-wave PAW DFT in our DFT code. rev-vdW-DF2 made the structures and vibrations, from starts that learned potentials proposed, and r²SCAN+rVV10, optB88-vdW and RPBE are single points on those structures. optB88-vdW is close kin to rev-vdW-DF2, so their agreement shows little, and RPBE has no dispersion, so it binds large fragments too weakly. A star marks what is adsorbed. Each fragment is alone in its cell on a clean face, where a film that grows is crowded and rough. Energies are electronic, with no zero-point energy unless they say so. The slab is Co64, with its lowest 32 atoms held, in a cell of 0.85 nm² by 22.5 Å, with a dipole correction. Its k-mesh is 2×2 shifted for structures and 3×3 shifted for energies, which are extrapolated from a Gaussian smearing of 0.2 eV. Each energy had a search for lower electronic states. rev-vdW-DF2's also tested for a magnet, and the other methods have spin only where it found one. Wavenumbers are with the slab held still, so by the reduced mass the stretch of a bond to one of its atoms is too low, by up to about half where that atom is much the lighter. Reactants and products are each at their lowest found, and apart, from runs that aren't among those timed here. Free molecules and solids were relaxed in rev-vdW-DF2 too, in cells and meshes of their own, and each method has one cutoff for them and the slab. Atoms count as bonded within 1.22 times the sum of their covalent radii plus 0.1 Å, and hollows of different stacking aren't told apart.", "search": "The learned potential PET-MAD began 18 scans and 40 guesses with the bonds half made, and refined the lowest, which it also tried at 24 other places. Another learned potential climbed from 32 copies of the lowest tops. DFT tried 1 of the lowest paths, and a lower one may exist. Moves between sites and conformers are taken to be faster than the step. One calculator jumped between all these structures, which is the likely cause of any warning on its trajectory's energy.", "known_errors": ["Against 15 barriers of small molecules on Ru, Rh, Ir and NiAl, derived from measurements (three are those of functionals that match molecular beams, one of them RPBE), the mean absolute error was 0.41 eV (46% of the mean size) in rev-vdW-DF2, 0.50 (55%) in r²SCAN+rVV10, 0.35 (39%) in optB88-vdW and 0.16 (18%) in RPBE. On average rev-vdW-DF2 put the 7 from the gas 0.56 eV (77%) too low, the 5 splittings on the surface 0.29 eV (31%) too low and the 3 recombinations 0.28 eV (22%) too high. In rev-vdW-DF2, 29 differences between them of over 0.2 eV (0.87 on average) were 58% off, and 86% had the right sign. So rev-vdW-DF2 missed our pass mark (0.2 eV and 25%, with differences under 50% off and 85% right in sign). RPBE met it. Trends between faces are barely tested. No measured case had a halogen, a precursor or a large ligand, or was on Mo or a silicide.", "A random 162 steps were searched again on PET-MAD alone, about three times as hard and from another seed. In rev-vdW-DF2 its top was over 0.1 eV lower (about 14% of a typical barrier) in 24, and that much higher in 11. Only 10 of the lower ones were converged saddles that lead to the products, and those were at most 0.5 eV lower.", "As a test of the program alone, VASP made r²SCAN+rVV10 single points on the same structures for 1099 steps of smaller fragments without spin. Its barriers differed from our DFT code's by a mean 0.004 eV (0.6% of their mean size), and by at most 0.03."], "outcome": "The top is a saddle that was converged on DFT's forces, with a negative curvature along its mode. DFT relaxations from its two sides gave the structures before and after it. Those could stop at 0.05 eV/Å, so either may be a shelf and no true minimum.", "top_above_the_reactants_eV": {"rev-vdW-DF2": 0.07, "r²SCAN+rVV10": 0.04, "optB88-vdW": 0.05, "RPBE": 0.13, "range": "0.09 eV, of values near zero (0.03 eV without RPBE)"}, "top_above_the_free_molecule_eV": {"rev-vdW-DF2": -0.44, "r²SCAN+rVV10": -0.56, "optB88-vdW": -0.51, "RPBE": 0.54, "range": "1.10 eV, 215% of their mean size (0.12 eV without RPBE)", "signs": "differ, but only by RPBE's"}, "reaction_energy_eV": {"rev-vdW-DF2": -0.99, "r²SCAN+rVV10": -1.3, "optB88-vdW": -1.04, "RPBE": -1.03, "range": "0.31 eV, 28% of their mean size (0.31 eV without RPBE)", "signs": "agree"}, "rates": {"about": "By transition-state theory, at kT/h over the highest in free energy of the top and the two sides, with no tunnelling, diffusion or count of equivalent paths. Where two fragments meet, a constant is per site, and is to be multiplied by both coverages. The adsorbate's atoms vibrate harmonically on a rigid slab, with imaginary modes and those under 50 cm⁻¹ raised to that, which understates the entropy of what is loosely bound.", "°C": [200, 300, 400], "forward": {"rev-vdW-DF2_zero_point_change_to_the_top_eV": -0.03, "rev-vdW-DF2_prefactor_over_the_top_at_300_°C_per_s": "4.1e+12", "log10_rate_constant_per_s": {"rev-vdW-DF2": [12.2, 12.3, 12.4], "r²SCAN+rVV10": [12.5, 12.6, 12.6], "optB88-vdW": [12.4, 12.5, 12.5], "RPBE": [11.5, 11.8, 11.9], "range": [1.0, 0.8, 0.7], "range_without_RPBE": [0.3, 0.3, 0.2]}}, "backward": {"rev-vdW-DF2_zero_point_change_to_the_top_eV": 0.0, "rev-vdW-DF2_prefactor_over_the_top_at_300_°C_per_s": "1.2e+12", "log10_rate_constant_per_s": {"rev-vdW-DF2": [0.9, 2.8, 4.2], "r²SCAN+rVV10": [-2.1, 0.4, 2.1], "optB88-vdW": [0.6, 2.6, 4.0], "RPBE": [-0.2, 1.9, 3.4], "range": [3.0, 2.4, 2.1], "range_without_RPBE": [3.0, 2.4, 2.1]}}, "from_the_gas": {"about": "Of an ideal gas that is trapped at every collision, and then either leaves or takes this step, on 15 sites a nm².", "collisions_per_site_and_s_at_10_Pa": [9900.0, 9000.0, 8300.0], "log10_chance_per_collision": {"rev-vdW-DF2": [-0.2, -0.5, -0.9], "r²SCAN+rVV10": [0.0, -0.1, -0.3], "optB88-vdW": [0.0, -0.2, -0.5], "RPBE": [-10.0, -9.0, -8.2], "range": [10.0, 8.9, 7.9], "range_without_RPBE": [0.2, 0.4, 0.6]}}}, "in_rev-vdW-DF2": {"apart": {"CF2O*": "O to 2 Co; C to 1 Co", "F*": "F to 3 Co", "CFO*": "O to 1 Co; C to 1 Co"}, "along_the_path": {"before": {"eV_against_the_top_on_the_structures_mesh": -0.06, "parting_C2–F4_Å": 1.39, "bonded": "O to 2 Co; C to 1 Co"}, "top": {"eV_against_the_top_on_the_structures_mesh": 0.0, "parting_C2–F4_Å": 1.66, "bonded": "O to 2 Co; C to 1 Co; F to 1 Co"}, "after": {"eV_against_the_top_on_the_structures_mesh": -1.07, "parting_C2–F4_Å": 3.48, "bonded": "O to 1 Co; C to 1 Co; F to 3 Co"}}, "at_the_top": {"bonds_to_the_slab_Å": {"O1–Co(s)": [2.04, 2.16], "C2–Co(s)": [1.9], "F4–Co(s)": [2.07]}, "own_bonds_Å": {"O1–C2": 1.31, "C2–F3": 1.34, "C2–F4": 1.66}, "bader_charge_e": -0.96, "bader_charges_e": {"O1": -1.08, "C2": 1.34, "F3": -0.63, "F4": -0.58}, "work_function_eV": {"clean": 5.21, "with_it": 5.71}, "d_band_centre_of_the_bonded_atoms_when_clean_eV": -1.39, "moment_of_the_cell_μB": {"clean": 106.89, "with_it": 106.28}, "largest_move_of_a_slab_atom_Å": 0.11, "wavenumbers_cm-1": "217i 97 103 141 201 306 309 404 563 690 1042 1150", "structure_Å": "O1 0.00 0.00 1.73; C2 1.10 0.72 1.76; F3 1.85 0.52 2.86; F4 0.61 2.28 2.05; Co(s) 0.47 -1.34 0.10; Co(s) -0.82 0.76 0.03; Co(s) 1.80 0.79 -0.01; Co(s) 0.48 2.93 0.09"}}, "notes": ["In RPBE the reactant lies above the free molecule at this structure, so that method's rates here mean little.", "No barrier was sought between the gas and its adsorbed state."], "run_times": ["a search for a fragment's poses with the learned potential PET-MAD (68 atoms): 591 s on 16 vCPUs (Intel Xeon).", "a search for a step's saddles with the learned potential PET-MAD (68 atoms): 1,413 s on 16 vCPUs (Intel Xeon).", "rev-vdW-DF2 search for a saddle and its ends in our DFT code, with the learned potential PET-MAD choosing the steps (68 atoms): 728 s on 16 vCPUs (AMD EPYC).", "rev-vdW-DF2 relaxation of a slab in our DFT code (64 atoms): 82 s on 16 vCPUs (Intel Xeon).", "rev-vdW-DF2 single point on a slab in our DFT code, with a search for lower electronic states, 3 runs (64 to 68 atoms): 138 to 300 s each on 16 vCPUs (Intel Xeon).", "r²SCAN+rVV10 single point on a slab in our DFT code, with a search for lower electronic states, 2 runs (64 to 68 atoms): 241 to 401 s each on 16 vCPUs (AMD EPYC).", "optB88-vdW single point on a slab in our DFT code, with a search for lower electronic states, 2 runs (64 to 68 atoms): 277 to 325 s each on 16 vCPUs (Intel Xeon).", "RPBE single point on a slab in our DFT code, with a search for lower electronic states, 2 runs (64 to 68 atoms): 124 to 226 s each on 16 vCPUs (AMD EPYC, Intel Xeon).", "searches for saddles and their ends with a learned potential, and not DFT (68 atoms): 15 s on one shared H100.", "rev-vdW-DF2 force constants of an adsorbate by finite differences in our DFT code (68 atoms): 1,265 s on 16 vCPUs (Intel Xeon)."]}